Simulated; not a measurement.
{"formula": "La3Ru2Ge7", "space_group": "Cmmm", "property": "optical response and colour of a metal", "method": {"name": "r²SCAN", "program": "dft", "known_error": "In our tests on 21 metals, its reflectance near 633 nm missed the measured one by 4 percentage points in the median, but by 19 to 28 in copper, TiN and AuAl₂, and in an earlier test by 38 in VN."}, "notes": ["The spectrum is that of independent particles, without local fields or spin–orbit coupling. The free electrons' damping isn't calculated, but taken as 0.1 eV. The transitions between bands are smeared by 0.1 eV, and their lifetimes, which would smooth peaks and dips, are left out.", "A reflectance is a flat surface's at normal incidence, and the colour is that of its mirror reflection in daylight. They and ε are means over polarisations. The film is free-standing and has that mean ε, and the sunlight is AM1.5G. The sphere is far smaller than the wavelength, and a value for a range is a mean over photon energy.", "r²SCAN misplaces the f levels of La, so the transitions from or to them are unreliable.", "The lowest plasmon is taken as the first energy at which ε₁ rises through zero with an ε₂ under 2, or under 5 if that zero is sharp. The strongest peak of energy loss can lie far higher. Over 8 eV ε₁ often grazes zero, so the plasmon can be many eV wide, and another zero could have counted. Its energy hasn't been tested against measurement."], "structure": {"cell": {"a": 4.411, "b": 26.036, "c": 4.443}, "sites": [["La", "2a", 0, 0, 0], ["La", "4j", 0, 0.3162, 0.5], ["Ru", "4i", 0, 0.1266, 0], ["Ge", "2c", 0.5, 0, 0.5], ["Ge", "4i", 0, 0.2202, 0], ["Ge", "4i", 0, 0.4132, 0], ["Ge", "4j", 0, 0.0876, 0.5]], "relaxed_in": "r²SCAN", "starting_structure": "a calculated one from the Alexandria database"}, "values": {"unscreened_plasma_energy_of_free_electrons_eV": 3.08, "least_unscreened_plasma_energy_over_polarisations_eV": 2.11, "polarisation_of_plasmon_and_onset": "along a", "lowest_plasmon_eV": 15.34, "interband_onset_eV": null, "reflectance_percent": {"450 nm": 49, "550 nm": 52, "633 nm": 51, "650 nm": 52}, "permittivity_at_633_nm": {"ε1": 1.2, "ε2": 18}, "interband_ε2": {"0.5 eV": 68, "0.75 eV": 44, "1 eV": 36, "1.25 eV": 25, "1.5 eV": 23, "2 eV": 18, "3 eV": 13, "5 eV": 10}, "colour_CIELAB": {"L*": 77, "a*": -2, "b*": 2, "C*": 2}, "sunlight_absorbed_by_an_opaque_piece_percent": 44, "daylight_through_a_10_nm_film_percent": 24, "width_of_hyperbolic_range_eV": 0.0, "absorption_of_a_small_sphere_in_water_um2_per_um3": {"400 to 700 nm": 15, "700 to 1350 nm": 5.9}, "mean_interband_ε2_from_800_to_2500_nm": 37}, "ground_state": {"method": "r²SCAN", "program": "dft", "energy_above_hull_meV_per_atom": 59, "magnetic_order": "none"}, "notes_on_the_results": {"notes": ["The free electrons' plasma energy is 3.08 eV (3.5 along a, 2.1 along b and 3.4 along c). The plasmon is given for light polarised along a, where the crystal conducts best. That polarisation's ε₁ first rises through zero at 1.44 eV, but with an ε₂ of 16 that is too damped to count as a plasmon. The lowest zero that is sharp, or has little loss, is the plasmon at 15.34 eV.", "For light polarised along a, the ε₂ of the transitions between bands is already over 1 at 0.3 eV, the lowest energy that is looked at, so no onset is given. A clear window, in which it stays under 1 just above the plasmon, is looked for only where the plasmon lies under 5 eV.", "At 633 nm, by axis, ε is 3.7 + 15i along a, −6.3 + 22i along b and 6.4 + 16i along c. Depending on the polarisation, it reflects 46% along a, 61% along b and 46% along c, a contrast of 16 points by the unrounded values.", "The absorption of a small sphere of it in water has no strong, clear peak between 0.5 and 5 eV, but rises to 51 μm² per μm³ by 5 eV. The sphere's plasmon needs ε₁ near −3.5 and a small ε₂.", "From 1.57 eV to 4.09 eV, ε₁ is negative for one polarisation and positive for another, and that is the widest of several such stretches. But to count as hyperbolic it has to be larger in size than ε₂ in both, and no such range is 0.05 eV wide. Within that stretch it comes nearest at 1.92 eV, where ε is 3.1 + 16i along a, −7.0 + 24i along b and 6.0 + 16i along c."]}, "run_times": {"this_property": ["r²SCAN single point with independent-particle optics (12 atoms, 240 k-points, 202 bands, k·p interpolation between the k-points): 6.3 min on 4 vCPUs (Intel Xeon)."]}}